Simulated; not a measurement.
{"formula": "CaMgSi2O6", "space_group": "C2/c", "property": "a first look at the mean thermal expansion and, from orthorhombic up, each axis's", "method": {"name": "quasi-harmonic phonons in a learned potential, starting from the crystal as relaxed in r²SCAN", "program": "the learned potential PET-MAD", "settings": {"potential": "PET-MAD"}, "run_in": "PET-MAD", "by_quantity": ["bulk modulus: PET-MAD, Reuss's bound at 300 K, on a structure that the potential relaxed and DFT didn't", "Grüneisen parameter: PET-MAD, quasi-harmonic to first order, on a structure that the potential relaxed and DFT didn't, at 300 K", "heat capacity: PET-MAD, quasi-harmonic to first order, at constant pressure, on a structure that the potential relaxed and DFT didn't, at 300 K", "linear thermal expansion: PET-MAD, quasi-harmonic to first order, on a structure that the potential relaxed and DFT didn't, at 300 K; a mean over directions", "mean linear thermal expansion: PET-MAD, quasi-harmonic to first order, on a structure that the potential relaxed and DFT didn't; a mean over directions"], "in_general": "The potential, not DFT, relaxes the crystal, whose phonons are calculated with it pulled and pushed. Grüneisen's relation gives the expansion, at the volume of 0 K. A potential's phonons can change erratically with strain. Which axis expands most is often wrong. The potential gives the forces and stresses. Our own scripts relax the crystal and take its compliance and force constants by finite differences, phonopy interpolates those, and the scripts sum over the modes.", "caveats": ["This first-order formula was chosen here over the full quasi-harmonic one because it matched measured expansions better, and this crystal may have been among those compared."]}, "structure": {"cell": {"a": 9.759, "b": 8.907, "c": 5.26, "beta": 105.99}, "sites": [["Ca", "4e", 0, 0.1993, 0.25], ["Mg", "4e", 0, 0.5913, 0.25], ["Si", "8f", 0.2136, 0.0935, 0.7691], ["O", "8f", 0.1156, 0.4123, 0.1425], ["O", "8f", 0.1382, 0.2505, 0.6799], ["O", "8f", 0.1494, 0.0174, 0.0028]], "relaxed_in": "r²SCAN", "starting_structure": "a measured one from the Crystallography Open Database"}, "values": {"mean_linear_thermal_expansion_at_300_K_by_a_learned_potential_in_10⁻⁶/K": 8.7, "mean_linear_thermal_expansion_from_300_to_1000_K_by_a_learned_potential_in_10⁻⁶/K": 10.4, "mean_Grüneisen_parameter_at_300_K_by_a_learned_potential": 1.05, "thermal_pressure_coefficient_at_300_K_by_a_learned_potential_in_MPa/K": 2.65, "Reuss_bulk_modulus_at_300_K_by_a_learned_potential_in_GPa": "98.9 (and 106.5 at 0 K without vibrations)", "heat_capacity_at_constant_pressure_at_300_K_by_a_learned_potential_in_J/(K·mol_of_atoms)": 17.0, "thermal_expansion_along_a_at_300_K_by_a_learned_potential_in_10⁻⁶/K": null, "thermal_expansion_along_b_at_300_K_by_a_learned_potential_in_10⁻⁶/K": null, "thermal_expansion_along_c_at_300_K_by_a_learned_potential_in_10⁻⁶/K": null}, "notes_on_the_results": {"notes": ["Thermal expansion, quasi-harmonic to first order, in the learned potential PET-MAD, which learned r²SCAN. The potential itself relaxed the crystal, to 11.01 Å³ per atom, and every value here is for that structure, which DFT didn't relax. The phonons are on a dense mesh, with the crystal pulled and pushed a little. This tool gives the axes only where the symmetry is clearly orthorhombic or higher. It leaves out electrons, spins, defects, melting and other changes of phase, and any anharmonicity beyond the modes' shift with strain.", "At 300 K the mean linear coefficient is 8.7 × 10⁻⁶/K. The mean coefficient is 3.6 at 100 K, 7.1 at 200 K, 9.6 at 400 K, 10.2 at 500 K, 10.8 at 700 K, 11.1 at 1000 K and 11.3 at 1300 K, and averages 10.4 from 300 to 1000 K. The modes and the stiffness are kept as at 0 K, so a real crystal's coefficient usually rises further when hot.", "At 300 K the coefficient is the mean Grüneisen parameter, 1.05, times the heat capacity, 2.52 J/(K cm³), over three times the bulk modulus, 101.4 GPa by Reuss's bound, all at the volume that zero-point motion gives at 0 K. The first two multiply to the thermal pressure coefficient, by which the pressure rises at fixed volume: 2.65 MPa/K.", "The lowest third of the modes, at 202 cm⁻¹ on average and with 49% of their kinetic energy on O, have a Grüneisen parameter of 1.32, and add 5.0 × 10⁻⁶/K to the mean coefficient. For the middle third (386 cm⁻¹, 65% on O) those are 0.96 and 3.0, and for the highest (800 cm⁻¹, 67% on O) 0.55 and 0.8.", "Zero-point motion changes the static crystal's volume by +0.92%, and warming to 300 K by a further +0.45%. That takes the bulk modulus from the static crystal's 106.5 GPa to 98.9. The heat capacity at 300 K is 16.9 J/(K·mol of atoms) at constant volume, and 17.0 at constant pressure."]}, "run_times": {"this_calculation": ["The learned potential PET-MAD, relaxation (20 atoms): 17 s on 4 vCPUs (AMD EPYC).", "The learned potential PET-MAD, relaxation, and quasi-harmonic phonons in supercells (20-atom unit cell): 2.5 min on 4 vCPUs (AMD EPYC).", "Together these used 11 vCPU-minutes."]}}